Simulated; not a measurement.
{"formula": "LaFeAl9", "space_group": "P6_3/mmc", "property": "electric field gradients and quadrupole couplings", "method": {"name": "r²SCAN", "program": "dft", "known_error": "In our tests on 74 crystals, 83 quadrupole couplings of various elements lay typically 10% from the measured ones, and within 25% four times in five, though small ones can be far off."}, "notes": ["The gradients are for atoms at rest. Vzz is the tensor's principal value of largest size. A coupling is the size of eQVzz/h, for the isotope's tabulated quadrupole moment Q (Stone, IAEA, INDC(NDS)-0833, 2021). A site's number counts its element's sites in the structure's order.", "The remaining notes are on the crystal's structure and ground state.", "r²SCAN puts the magnetic metals Cr, Fe and Co too low in energy beside many of their compounds, so one that has been made can seem unstable, most of all where that element is among its competing phases."], "caution": "Some of these results are doubtful; see the notes after them.", "values": {"sites": {"La": {"Vzz_1e21_V_per_m2": -4.46, "asymmetry": 0.0, "isotope": "139La", "quadrupole_coupling_size_MHz": 22.2, "highest_NQR_line_MHz": 4.76}, "Fe": {"Vzz_1e21_V_per_m2": -1.92, "asymmetry": 0.0}, "Al1": {"Vzz_1e21_V_per_m2": 2.03, "asymmetry": 0.88, "Vzz_axis": "at right angles to c", "isotope": "27Al", "quadrupole_coupling_size_MHz": 7.18, "highest_NQR_line_MHz": 1.94}, "Al2": {"Vzz_1e21_V_per_m2": -2.01, "asymmetry": 0.39, "Vzz_axis": "towards a neighbouring Fe", "isotope": "27Al", "quadrupole_coupling_size_MHz": 7.12, "highest_NQR_line_MHz": 2.08}}}, "structure": {"cell": {"a": 7.342, "c": 8.239}, "sites": [["La", "2b", 0, 0, 0.25], ["Fe", "2c", "1/3", "2/3", 0.25], ["Al", "6h", 0.526, 0.052, 0.25], ["Al", "12k", 0.2099, 0.4198, 0.0214]], "relaxed_in": "r²SCAN", "starting_structure": "a guess, made by putting other elements into another crystal's structure, and relaxing or resizing it with learned potentials"}, "ground_state": {"method": "r²SCAN", "program": "dft", "energy_above_hull_meV_per_atom": 9, "magnetic_order": "none"}, "notes_on_the_results": {"notes": ["By Löwdin's projections, Al1's p orbital along the axis of Vzz holds 0.65 electrons, and the two across it 0.72 each on average; Al2's p orbital along the axis of Vzz holds 0.80 electrons, and the two across it 0.70 each on average. These counts move charge from anions to cations, so they compare only between sites with like neighbours, and to about 0.03 electron. In our tests an imbalance of under 0.2 electron followed the gradient poorly.", "At La and Fe, a coarser mesh of k-points may change the gradient by up to a quarter, or by 0.04 × 10²¹ V/m² where it is small.", "Where the asymmetry is near 1, Vzz's sign and axis say little."]}, "run_times": {"this_property": ["r²SCAN single point with electric field gradients, 2 runs (22 atoms): 8 s (294 k-points) and 10 s (648 k-points) on 16 vCPUs (AMD EPYC).", "r²SCAN single point (22 atoms, 294 k-points): 10 s on 16 vCPUs (AMD EPYC).", "Together these used 7.5 vCPU-minutes."]}}